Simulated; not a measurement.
{"formula": "MgAu2Zn2", "space_group": "I4/mmm", "property": "optical response and colour of a metal", "method": {"name": "r²SCAN", "program": "dft", "known_error": "In our tests on 21 metals, its reflectance near 633 nm missed the measured one by 4 percentage points in the median, but by 19 to 28 in copper, TiN and AuAl₂, and in an earlier test by 38 in VN."}, "notes": ["The spectrum is that of independent particles, without local fields or spin–orbit coupling. The free electrons' damping isn't calculated, but taken as 0.1 eV. The transitions between bands are smeared by 0.1 eV, and their lifetimes, which would smooth peaks and dips, are left out.", "A reflectance is a flat surface's at normal incidence, and the colour is that of its mirror reflection in daylight. They and ε are means over polarisations. The film is free-standing and has that mean ε, and the sunlight is AM1.5G. The sphere is far smaller than the wavelength, and a value for a range is a mean over photon energy.", "r²SCAN puts the filled d bands of Au too high, so any transitions from them begin too low, in a true metal by some tenths of an eV.", "The lowest plasmon is taken as the first energy at which ε₁ rises through zero with an ε₂ under 2, or under 5 if that zero is sharp. The strongest peak of energy loss can lie far higher. Over 8 eV ε₁ often grazes zero, so the plasmon can be many eV wide, and another zero could have counted. Its energy hasn't been tested against measurement."], "structure": {"cell": {"a": 3.625, "c": 13.253}, "sites": [["Mg", "2a", 0, 0, 0], ["Au", "4e", 0, 0, 0.3971], ["Zn", "4d", 0, 0.5, 0.25]], "relaxed_in": "r²SCAN", "starting_structure": "a calculated one from the Alexandria database"}, "values": {"unscreened_plasma_energy_of_free_electrons_eV": 6.89, "least_unscreened_plasma_energy_over_polarisations_eV": 6.68, "polarisation_of_plasmon_and_onset": "none, as they are those of the mean ε", "lowest_plasmon_eV": 9.07, "interband_onset_eV": null, "reflectance_percent": {"450 nm": 71, "550 nm": 78, "633 nm": 80, "650 nm": 80}, "permittivity_at_633_nm": {"ε1": -24, "ε2": 16}, "interband_ε2": {"0.5 eV": 37, "0.75 eV": 37, "1 eV": 58, "1.25 eV": 44, "1.5 eV": 27, "2 eV": 14, "3 eV": 6.8, "5 eV": 4.8}, "plasmonic_quality_−ε1/ε2_at_633_nm": 1.5, "colour_CIELAB": {"L*": 90, "a*": 2, "b*": 5, "C*": 5}, "sunlight_absorbed_by_an_opaque_piece_percent": 23, "daylight_through_a_10_nm_film_percent": 28, "width_of_hyperbolic_range_eV": 0.0, "absorption_of_a_small_sphere_in_water_um2_per_um3": {"400 to 700 nm": 16, "700 to 1350 nm": 2.6}, "mean_interband_ε2_from_800_to_2500_nm": 42}, "ground_state": {"method": "r²SCAN", "program": "dft", "energy_above_hull_meV_per_atom": 36, "magnetic_order": "none"}, "notes_on_the_results": {"notes": ["The free electrons' plasma energy is 6.89 eV (6.7 across c and 7.3 along c). With the transitions between bands, the lowest plasmon lies at 9.07 eV, where the mean ε₁ rises through zero and ε₂, with the free electrons' part, is 1.9.", "Up to 8 eV, the mean ε₂ of the transitions between bands has a local peak of 61 at 1.1 eV. It is already over 1 at 0.3 eV, the lowest energy that is looked at, so no onset is given. A clear window, in which it stays under 1 just above the plasmon, is looked for only where the plasmon lies under 5 eV.", "At 633 nm, depending on the polarisation, it reflects 81% across c and 78% along c, a contrast of 3 points.", "The absorption of a small sphere of it in water has no strong, clear peak between 0.5 and 5 eV, but rises to 104 μm² per μm³ by 5 eV. The sphere's plasmon needs ε₁ near −3.5 and a small ε₂."]}, "run_times": {"this_property": ["r²SCAN single point with independent-particle optics (5 atoms, 800 k-points, 400-point k-mesh for the optics, 65 bands, k·p interpolation between the k-points): 36 s on 4 vCPUs (AMD EPYC)."]}}